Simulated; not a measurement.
{"formula": "Li2B3O4F3", "space_group": "P2_12_12_1", "property": "Bader charges", "method": {"name": "r²SCAN, with Bader's analysis of the density", "program": "our DFT code", "known_error": "In our tests on over 100 crystals, our DFT code's and VASP's mean charges of an element differed by 0.01 e in the median, and by about 0.3 e at most, in perchlorates, where our DFT code's match a calculation with all the electrons."}, "notes": ["Sites are numbered by element in the order of the structure's list, and are given only where an element's atoms differ by 0.05 e or more.", "A Bader charge is not an oxidation state: in a salt it's usually smaller, and in an alloy it also counts how the atoms share the space.", "Our own script averages the atoms' charges, and gives any maximum of the density on a bond between two like atoms of a non-metal or metalloid to those atoms.", "The remaining notes are on the crystal's structure and ground state.", "The gap in r²SCAN is typically 20 to 30% too narrow, by our tests."], "structure": {"cell": {"a": 4.848, "b": 8.741, "c": 12.287}, "sites": [["Li", "4a", 0.0856, 0.1457, 0.1031], ["Li", "4a", 0.1697, 0.208, 0.5706], ["B", "4a", 0.0181, 0.921, 0.2689], ["B", "4a", 0.0877, 0.1809, 0.3401], ["B", "4a", 0.0934, 0.4684, 0.0381], ["O", "4a", 0.0296, 0.626, 0.0582], ["O", "4a", 0.0441, 0.3662, 0.1293], ["O", "4a", 0.0445, 0.8271, 0.1812], ["O", "4a", 0.0584, 0.0736, 0.2511], ["F", "4a", 0.0651, 0.9163, 0.5537], ["F", "4a", 0.126, 0.5477, 0.5046], ["F", "4a", 0.1208, 0.7915, 0.854]], "relaxed_in": "r²SCAN", "starting_structure": "a calculated one from the Materials Project"}, "values": {"mean_charges_e": {"Li": 0.91, "B": 2.46, "O": -1.65, "F": -0.87}, "charges_of_unlike_sites_e": {"B1": 2.43, "B2": 2.47, "B3": 2.48}, "mean_basin_volumes_Å3": {"Li": 3.2, "B": 1.3, "O": 15.8, "F": 16.2}}, "ground_state": {"method": "r²SCAN", "program": "our DFT code", "energy_above_hull_meV_per_atom": 0, "magnetic_order": "none"}, "notes_on_the_results": {"notes": ["The basins leave out 6% of the cell, where the density is under 0.001 electrons per bohr³."]}, "run_times": {"this_property": ["Our DFT code, r²SCAN single point with Bader charges (48 atoms, 96 k-points): 66 s on 16 vCPUs (AMD EPYC)."]}}